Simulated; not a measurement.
{"formula": "Cu3NbSe2S2", "space_group": "Cmm2", "property": "Seebeck coefficient against doping and temperature", "of": {"carriers": "holes"}, "method": {"name": "Boltzmann equation at a constant relaxation time, on r²SCAN's bands with spin–orbit coupling", "program": "The DFT code and BoltzTraP2 26.3.1", "known_error": "In our only tests with gaps over 1 eV in r²SCAN, on three oxides and TiCoSb, whose gaps reach 2.2 eV, it fell short of all 14 measured coefficients, typically by a third."}, "notes": ["BoltzTraP2 interpolated the bands from 264 k-points that symmetry leaves distinct, and misses further points near the edges by about 1 meV.", "Each mass is that of one parabolic band with as many holes and the same conductivity or Seebeck coefficient.", "The values without an axis are for grains of all orientations side by side.", "While one sign of carrier conducts, the coefficient depends on how the relaxation time changes with energy, and not on its length. The second set of values has scattering in proportion to the density of states, which in doped crystals missed measurements by more, nearly always falling short, and sometimes had the wrong sign.", "Doping only moves the Fermi level in the static crystal's bands, which is crude at 10²¹ per cm³. Phonon drag and polarons are left out, and whether the crystal can be so doped or so heated isn't calculated.", "The remaining notes are on the crystal's structure and ground state.", "r²SCAN puts Cu's and Ag's filled d levels too high, so such a compound's gap is typically 0.6 to 1.1 eV too narrow, and can close."], "caution": "Some of these results are doubtful; see the notes after them.", "values": {"net_doping_per_cm3": [1e+18, 1e+19, 1e+20, 1e+21], "seebeck_coefficient_microvolt_per_K": {"300 K": [540, 348, 186, 71], "600 K": [675, 478, 287, 126], "900 K": [742, 544, 348, 168]}, "seebeck_coefficient_with_scattering_by_density_of_states_microvolt_per_K": {"300 K": [418, 228, 92, 25], "600 K": [560, 363, 184, 55], "900 K": [640, 442, 250, 88]}, "seebeck_coefficient_by_axis_microvolt_per_K": {"a": {"300 K": [530, 338, 177, 69], "600 K": [667, 469, 280, 121], "900 K": [735, 537, 342, 164]}, "b": {"300 K": [549, 357, 191, 71], "600 K": [680, 482, 291, 127], "900 K": [745, 547, 351, 170]}, "c": {"300 K": [541, 350, 190, 72], "600 K": [679, 482, 291, 128], "900 K": [745, 548, 352, 171]}}, "conductivity_over_relaxation_time_1e18_per_ohm_m_s": {"300 K": [0.03, 0.3, 2.8, 26], "600 K": [0.026, 0.26, 2.6, 23], "900 K": [0.021, 0.21, 2.1, 18]}, "conductivity_over_relaxation_time_by_axis_1e18_per_ohm_m_s": {"a": {"300 K": [0.034, 0.34, 3.1, 26], "600 K": [0.028, 0.28, 2.7, 22], "900 K": [0.022, 0.22, 2.1, 18]}, "b": {"300 K": [0.029, 0.29, 2.9, 27], "600 K": [0.027, 0.27, 2.7, 24], "900 K": [0.023, 0.23, 2.2, 19]}, "c": {"300 K": [0.027, 0.27, 2.6, 24], "600 K": [0.024, 0.24, 2.4, 21], "900 K": [0.02, 0.2, 2.0, 17]}}, "undoped_seebeck_coefficient_microvolt_per_K": {"900 K": 86}, "undoped_seebeck_coefficient_with_scattering_by_density_of_states_microvolt_per_K": {"900 K": 267}, "undoped_seebeck_coefficient_by_axis_microvolt_per_K": {"a": {"900 K": 32}, "b": {"900 K": 165}, "c": {"900 K": 66}}, "undoped_conductivity_over_relaxation_time_1e18_per_ohm_m_s": {"900 K": 0.00052}, "undoped_conductivity_over_relaxation_time_by_axis_1e18_per_ohm_m_s": {"a": {"900 K": 0.00055}, "b": {"900 K": 0.00051}, "c": {"900 K": 0.0005}}, "undoped_carriers_of_each_sign_per_cm3": {"900 K": 1.3e+16}, "fermi_level_below_the_valence_band_top_eV": {"300 K": [-0.08, -0.02, 0.05, 0.19], "600 K": [-0.25, -0.13, 0.0, 0.17], "900 K": [-0.45, -0.27, -0.09, 0.12]}, "conductivity_mass_in_electron_masses": {"300 K": [0.94, 0.95, 0.99, 1.1], "600 K": [1.1, 1.1, 1.1, 1.2], "900 K": [1.3, 1.3, 1.3, 1.5]}, "seebeck_mass_in_electron_masses": {"300 K": [1.4, 1.5, 1.8, 2.4], "600 K": [2.0, 2.1, 2.1, 2.4], "900 K": [2.3, 2.3, 2.3, 2.4]}, "highest_power_factor_over_relaxation_time_1e10_W_per_m_K2_s": {"300 K": 13, "600 K": 36, "900 K": 52}, "doping_at_that_power_factor_per_cm3": {"300 K": 6e+20, "600 K": 8e+20, "900 K": 1e+21}, "seebeck_coefficient_at_that_power_factor_microvolt_per_K": {"300 K": 94, "600 K": 142, "900 K": 168}, "with_a_coefficient_of_at_least_100_microvolt_per_K": {"highest_power_factor_over_relaxation_time_1e10_W_per_m_K2_s": {"300 K": 13}, "doping_at_that_power_factor_per_cm3": {"300 K": 5e+20}, "seebeck_coefficient_at_that_power_factor_microvolt_per_K": {"300 K": 101}}, "gap_of_these_bands_eV": 1.61}, "structure": {"cell": {"a": 7.763, "b": 8.004, "c": 5.568}, "sites": [["Cu", "2a", 0, 0, 0], ["Cu", "4c", 0.25, 0.25, 0.4815], ["Nb", "2a", 0, 0, 0.4952], ["Se", "4d", 0.2585, 0, 0.7445], ["S", "4e", 0, 0.2344, 0.2519]], "relaxed_in": "r²SCAN", "starting_structure": "a calculated one from the Materials Project"}, "ground_state": {"method": "r²SCAN", "program": "dft", "energy_above_hull_meV_per_atom": 0, "magnetic_order": "none"}, "notes_on_the_results": {"notes": ["The bands have a gap of 1.61 eV, against a gap of 1.63 eV without spin–orbit coupling.", "Within 0.3 eV of their top, the valence bands have maxima at the zone-boundary point k = (0, 1, 0.5) (one valley), at the zone-boundary point k = (0, 1, 0.5) (one valley, 0.04 eV lower) and at the zone-boundary point k = (0, 1, 0.5) (one valley, 0.08 eV lower). Here k is in the reciprocal axes of the conventional cell. Valleys with a barrier of under 15 meV between them count as one.", "The undoped values hang on the gap, and the coefficient above all on the assumption that electrons and holes have the same relaxation time. At 900 K they hold only for a perfect crystal, since a real one's defects can outnumber so few carriers. At 900 K the coefficient can be tens of μV/K off, since the sums count no state over 18 kT from the Fermi level. At 300 and 600 K the gap is too wide for the sums to give them.", "The highest power factor is sought among the dopings of 10¹⁷ to 10²¹ per cm³ that give the coefficient the carriers' own sign, and leave the Fermi level within 0.5 eV of the gap. At 900 K it is still rising at one of those limits. At 300 K its coefficient is under 100 μV/K in size, so the carriers' own conduction of heat would leave a poor thermoelectric."]}, "run_times": {"this_property": ["r²SCAN+SOC single point with band energies, 3 runs (8 atoms, 48 k-points): from 12 s (bands at 48 k-points) to 47 s (bands at 222 k-points) on 16 vCPUs (AMD EPYC), summing to 72 s.", "BoltzTraP2, band interpolation and Boltzmann transport (8 atoms, 20 bands, 264 irreducible k-points): 10 s on 4 vCPUs (AMD EPYC).", "BoltzTraP2, band interpolation and search for valleys (8 atoms, 20 bands, 264 irreducible k-points): 4 s on 4 vCPUs (AMD EPYC).", "Together these used 20 vCPU-minutes."]}}